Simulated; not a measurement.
{"subject": "ZnO with Ge on 1.39% of the Zn sites (5.9×10²⁰ cm⁻³)", "series": ["Dopants on 1.39% of the Zn sites of ZnO (5.9×10²⁰ cm⁻³)", "Ge on Zn in ZnO"], "host": {"name": "ZnO", "space_group": "P6_3mc", "conventional_vectors_ang": {"a": [3.235, 0.0, 0.0], "b": [-1.618, 2.802, 0.0], "c": [0.0, 0.0, 5.212]}, "about": "Its lattice was relaxed beforehand in our DFT code, with r²SCAN.", "conduction_edge_at": "Γ", "valence_edge_at": "Γ"}, "cell": {"about": "One neutral dopant in a periodic cell with the undoped lattice, so the dopants form an ordered array, all of them substitutional, with no pairs, clusters or compensating defects. It doesn't show whether so much can be dissolved, or how much of it would be active in a real sample. In particular, one neutral dopant can't form a negative DX centre by taking another's electron.", "formula": "Zn71O72Ge", "nearest_dopants_apart_ang": 11.2, "vectors_ang": [[-9.706, -5.604, 0.0], [-9.706, 5.604, 0.0], [0.0, 0.0, -15.635]]}, "structure": {"method": "r²SCAN in VASP 6.6.1 (our patched build), on a k-mesh of 3×3×3, through Γ, with our own optimiser. PBEsol first relaxed 6 starts with no symmetry in a cell of 72 atoms: the dopant on its site, with its neighbours moved out or in, with a bond broken in either of two ways, and shaken. r²SCAN then relaxed the lowest few there, each with the symmetry that it nearly had, and the best once more with no symmetry and a bond stretched. That search was repeated in a cell of 32 atoms, where free electrons cost more, and its best form, if new, was tried too. The lowest, and up to five others that might be lower at this concentration, were then relaxed in this cell. A form with less symmetry is taken only if it's lower by about 0.03 eV. In r²SCAN, a dopant whose valence differs from the replaced atom's began with a moment, and unless one is given lost it, or was lower without it. A hybrid's own relaxation, which wasn't run, might trap a carrier that this leaves free.", "known_error": "The search can miss a lower form for a dopant with two or more spare electrons. ", "site": "Zn site, beside 4 O", "point_group": "3m", "keeps_the_site's_symmetry": true, "dopant's_move_ang": 0.0, "bonds_ang": ["O 1.800", "O 1.800", "O 1.800", "O 1.803"], "the_replaced_atom's_bonds_ang": ["O 1.971", "O 1.971", "O 1.971", "O 1.978"], "atoms_near_the_dopant_ang": ["Ge 0.000 0.000 0.000", "O 0.000 1.705 -0.580", "O 1.476 -0.852 -0.580", "O -1.476 -0.852 -0.580", "O 0.000 0.000 1.803", "O 0.000 0.000 -3.218", "Zn -1.666 -0.962 2.641", "Zn 0.000 1.923 2.641", "Zn 1.666 -0.962 2.641", "Zn -1.626 -0.939 -2.682", "Zn 0.000 1.878 -2.682", "Zn 1.626 -0.939 -2.682", "Zn -3.283 0.030 0.014", "Zn 1.616 -2.858 0.014", "Zn -1.616 -2.858 0.014", "Zn 1.667 2.828 0.014", "Zn -1.667 2.828 0.014", "Zn 3.283 0.030 0.014", "O -3.226 0.003 1.970", "O 1.610 -2.796 1.970", "O -1.610 -2.796 1.970", "O 1.616 2.792 1.970", "O -1.616 2.792 1.970", "O 3.226 0.003 1.970", "O 0.000 -3.733 -0.640", "O 3.233 1.867 -0.640", "O -3.233 1.867 -0.640"]}, "lattice_strain": {"method": "r²SCAN in VASP 6.6.1 (our patched build): the doped cell's stress, less the undoped cell's and corrected for the plane waves' cutoff and the forces left on its atoms, over the host's stiffness. This is the strain that would free the cell, to first order, averaged over the dopant's orientations. It includes the free carriers' own effect. The bands below are at the undoped lattice, and the gap's further change is the undoped host's under this strain, in r²SCAN.", "known_error": "Against measured lattices, for 17 dopants in Si, Ge, diamond, GaAs, GaSb and two oxides, the median error in the strain over the dopants' density was 0.25 Å³, or 9%, with every sign right, which passed our check. In those oxides, Nb's in SrTiO₃ was 1% too large, and Sn's in In₂O₃ 37% too small. It has no layered host.", "mean_linear_strain_percent": 0.144, "by_axis_percent": {"across c": 0.106, "along c": 0.219}, "linear_strain_over_the_dopants'_density_ang3": 2.44, "gap's_further_change_eV": -0.008}, "bands": {"method": "Each method is a self-consistent run in VASP 6.6.1 (our patched build) on the structure above, with a Gaussian smearing of 0.08 eV and no spin–orbit coupling. Our own script unfolds its orbitals by projecting them on the host's Bloch states. A doped cell's band edge is where most of the weight of the host's edge state has gone, so the dopant's own states may lie in the gap beyond it. Where the dopant splits degenerate states, an edge or valley is the mean of those that fold onto one k-point of the cell. Changes are from the same cell with no dopant, and an edge's own shift is against the mean potential at the cores of the host's atoms beyond the dopant's neighbours. A share on an atom is that of the weight within all the atoms' spheres. Carriers count as free where over half of their orbital (or 35%, if that gives a whole number of them) lies on the host's few states nearest the edge, or nearly all on its nearest dozen, and the edge itself holds some. Two filled orbitals that share one such state evenly count as one. The plane waves reach 430 eV, with the PAW files Ge_d_GW, O_GW and Zn_GW. The undoped host's Fermi surface for that many carriers comes from fine k-meshes of its primitive cell, in the same method, at 0 K, and gives the rigid bands' values. The unfolded band's shift and slope at one pair of k-points then give the values with the dopant, and those with the same carriers in a uniform background in its place. Those points lie away from the array's Bragg planes, on HSE06's surface for the nearest of 0.5, 1, 2 or 3 carriers in the cell. An ordered array also slows an orbital just by mixing in the host's states that it folds nearby, as a random alloy wouldn't. So the slope is divided by that which the same mixture of up to 14 of the nearest would have in the rigid bands. The Fermi level and the edges keep the array's repulsion between those states, except among nearly level ones, whose mean is taken. The optical mass is ne²/ε₀ωp², with ωp unscreened, so a measured plasma edge lies lower by about √ε∞. It has no enhancement by phonons. None of these functionals has the carriers' dynamical screening, which narrows a real doped crystal's gap, and only the hybrid has part of their exchange. The absorption edge is the lowest vertical transition that the carriers don't block, whether or not it's allowed, with no excitons or band tails. The band that holds no carriers is taken to shift as its edge does. The array folds host states near the conduction edge onto each other, and the dopant's self-consistent potential mixes them. The scattering potential is the root-mean-square matrix element between those that first become nearly level, about 0.54 eV from the edge and 0.40 Å⁻¹ apart, times the cell's volume. Where a second band is nearly level at the same wavevector, the mean includes the element with it too, which may be zero by symmetry. In the Born approximation the rate of scattering between them goes as its square. It isn't a mobility, and says nothing of scattering between other states. It's left out where the dopant mixes them strongly with further levels.", "known_error": "The masses missed our check against measured plasma energies: for 10 pairs of host and dopant, HSE06's median error was 32%, and the meta-GGAs' 19 to 34%. In HSE06, Mo in In₂O₃ got no mass, and counts as a miss. P in Ge was within 1%, Sn in In₂O₃ about 10% too light, C in GaAs 45% too heavy, and Nb in SrTiO₃ 65% too light. Two labs' masses for Al in ZnO themselves differ by a factor of 1.8. The rise of the absorption edge, or of the Fermi level over the valence edge, missed our check: for 10 donors in oxides and GaN, HSE06's was always above the measured one, by a median of 0.24 eV, or 82%, and the meta-GGAs' by 0.23 to 0.29 eV. It had the right order in 39 of the 41 pairs of one lab's samples that differ by over 0.05 eV. The gap's narrowing by carriers missed our check: for Si in β-Ga₂O₃ and Zn in GaAs, HSE06 gave only about 12% of that inferred from measurements, and the meta-GGAs about 5%. In our tests on F in ZnO and Al in Si, a cutoff of 620 eV with finer grids moved the meta-GGAs' change of gap, Fermi level and mass by at most 1%. For Al in 54 atoms of Si, a finer k-mesh moved HSE06's by 3%, 1% and under 1%. The array's shape matters. For 147 dopants in two shapes of cell, scaled to one concentration, r²SCAN's change of gap differed by a median of 0.012 eV (28% of it), and for one in ten by over 0.04 eV, or more than its own size. Between two shapes of cell, for 120 donors and acceptors in r²SCAN, the dopant's effect on the Fermi level differed by a median of 0.006 eV (2% of its depth), and for one in ten by over 0.04 eV (9%). Its effect on the mass differed by under 4% of the mass for nine in ten.", "r²SCAN, a meta-GGA": {"k_mesh": "3×3×3, through Γ", "spin": "It was run without spin.", "outcome": "Each dopant gives 2 free electrons to the host's conduction band, or 1.2×10²¹ cm⁻³.", "undoped_gap_eV": 1.232, "gap_change_eV": -0.096, "conduction_edge": {"shift_eV": -0.113, "weight_kept_percent": 96, "on_the_dopant_percent": 2.0}, "valence_edge": {"shift_eV": -0.017, "weight_kept_percent": 94, "on_the_dopant_percent": 0.0, "split_between": [{"shift_eV": -0.296, "weight_percent": 16}, {"shift_eV": 0.042, "weight_percent": 77}]}, "free_electrons": {"with_the_dopant": {"fermi_level_above_the_conduction_edge_eV": 1.228, "fermi_level_above_the_valence_edge_eV": 2.365, "absorption_edge's_rise_eV": 1.267, "optical_mass_in_electron_masses": 0.471, "unscreened_plasma_energy_eV": 1.85}, "undoped_in_a_uniform_background": {"gap_change_eV": -0.025, "fermi_level_above_the_conduction_edge_eV": 1.222, "absorption_edge's_rise_eV": 1.332, "optical_mass_in_electron_masses": 0.469, "unscreened_plasma_energy_eV": 1.86}, "undoped_with_rigid_bands": {"fermi_level_above_the_conduction_edge_eV": 1.216, "absorption_edge's_rise_eV": 1.35, "optical_mass_in_electron_masses": 0.47, "optical_mass_by_axis": {"across c": 0.477, "along c": 0.457}, "unscreened_plasma_energy_eV": 1.86, "states_at_the_fermi_level_per_eV_cm3": 2e+21}, "rigid_bands'_change_with_spin_orbit_coupling": {"fermi_level's_depth_eV": 0.001, "optical_mass_percent": 0}}, "band_at_the_fermi_surface": {"slope_over_the_undoped_band's": 1.0, "with_only_the_seven_nearest_put_down_to_the_array": 0.99, "with_the_array's_own_slowing": 0.96, "weight_kept_percent": 94, "on_the_dopant_percent": 1.8, "mostly_in_its_shell": "s", "on_the_replaced_atom_when_undoped_percent": 0.6}, "scattering_potential_for_electrons_eV_ang3": 170.0}, "TASK, a meta-GGA made for band gaps": {"k_mesh": "3×3×3, through Γ", "spin": "It was run without spin.", "outcome": "Each dopant gives 2 free electrons to the host's conduction band, or 1.2×10²¹ cm⁻³.", "undoped_gap_eV": 2.066, "gap_change_eV": -0.142, "conduction_edge": {"shift_eV": -0.158, "weight_kept_percent": 95, "on_the_dopant_percent": 2.6}, "valence_edge": {"shift_eV": -0.017, "weight_kept_percent": 94, "on_the_dopant_percent": 0.0, "split_between": [{"shift_eV": -0.299, "weight_percent": 15}, {"shift_eV": 0.036, "weight_percent": 79}]}, "free_electrons": {"with_the_dopant": {"fermi_level_above_the_conduction_edge_eV": 1.16, "fermi_level_above_the_valence_edge_eV": 3.085, "absorption_edge's_rise_eV": 1.157, "optical_mass_in_electron_masses": 0.461, "unscreened_plasma_energy_eV": 1.88}, "undoped_in_a_uniform_background": {"gap_change_eV": -0.061, "fermi_level_above_the_conduction_edge_eV": 1.149, "absorption_edge's_rise_eV": 1.226, "optical_mass_in_electron_masses": 0.458, "unscreened_plasma_energy_eV": 1.88}, "undoped_with_rigid_bands": {"fermi_level_above_the_conduction_edge_eV": 1.139, "absorption_edge's_rise_eV": 1.277, "optical_mass_in_electron_masses": 0.46, "optical_mass_by_axis": {"across c": 0.467, "along c": 0.446}, "unscreened_plasma_energy_eV": 1.88, "states_at_the_fermi_level_per_eV_cm3": 2e+21}}, "band_at_the_fermi_surface": {"slope_over_the_undoped_band's": 1.0, "with_only_the_seven_nearest_put_down_to_the_array": 0.99, "with_the_array's_own_slowing": 0.95, "weight_kept_percent": 93, "on_the_dopant_percent": 2.4, "mostly_in_its_shell": "s", "on_the_replaced_atom_when_undoped_percent": 0.6}, "scattering_potential_for_electrons_eV_ang3": 210.0}, "LAK, a meta-GGA made for gaps and bonding": {"k_mesh": "3×3×3, through Γ", "spin": "It was run without spin.", "outcome": "Each dopant gives 2 free electrons to the host's conduction band, or 1.2×10²¹ cm⁻³.", "undoped_gap_eV": 1.463, "gap_change_eV": -0.091, "conduction_edge": {"shift_eV": -0.107, "weight_kept_percent": 96, "on_the_dopant_percent": 2.1}, "valence_edge": {"shift_eV": -0.017, "weight_kept_percent": 94, "on_the_dopant_percent": 0.0, "split_between": [{"shift_eV": -0.297, "weight_percent": 16}, {"shift_eV": 0.043, "weight_percent": 77}]}, "free_electrons": {"with_the_dopant": {"fermi_level_above_the_conduction_edge_eV": 1.195, "fermi_level_above_the_valence_edge_eV": 2.568, "absorption_edge's_rise_eV": 1.238, "optical_mass_in_electron_masses": 0.47, "unscreened_plasma_energy_eV": 1.86}, "undoped_in_a_uniform_background": {"gap_change_eV": -0.009, "fermi_level_above_the_conduction_edge_eV": 1.185, "absorption_edge's_rise_eV": 1.309, "optical_mass_in_electron_masses": 0.469, "unscreened_plasma_energy_eV": 1.86}, "undoped_with_rigid_bands": {"fermi_level_above_the_conduction_edge_eV": 1.181, "absorption_edge's_rise_eV": 1.315, "optical_mass_in_electron_masses": 0.469, "optical_mass_by_axis": {"across c": 0.475, "along c": 0.458}, "unscreened_plasma_energy_eV": 1.86, "states_at_the_fermi_level_per_eV_cm3": 2e+21}}, "band_at_the_fermi_surface": {"slope_over_the_undoped_band's": 1.0, "with_only_the_seven_nearest_put_down_to_the_array": 0.99, "with_the_array's_own_slowing": 0.96, "weight_kept_percent": 94, "on_the_dopant_percent": 1.8, "mostly_in_its_shell": "s", "on_the_replaced_atom_when_undoped_percent": 0.6}, "scattering_potential_for_electrons_eV_ang3": 180.0}, "no_result": {"HSE06": "It wasn't run in this cell."}, "agreement": "The methods agree on the number of free carriers. At the undoped lattice the gap narrows in r²SCAN, TASK and LAK. Against the rigid bands', the optical mass changes by no more than 8% in r²SCAN, TASK and LAK."}, "run_times": ["PBEsol relaxation of a doped cell in VASP, 12 runs (32 to 72 atoms): 79 to 1,248 s each on 8 vCPUs (AMD EPYC, Intel Xeon).", "r²SCAN relaxation of a doped cell in VASP, 14 runs (32 to 144 atoms): 919 to 13,892 s each on 32 vCPUs (AMD EPYC, Intel Xeon).", "r²SCAN relaxation of a doped cell in VASP, 4 runs (32 atoms): 1,160 to 2,077 s each on 16 vCPUs (AMD EPYC, Intel Xeon).", "r²SCAN bands of the doped cell in VASP (144 atoms): 2,049 s on 32 vCPUs (AMD EPYC).", "r²SCAN bands of the undoped cell in VASP (144 atoms): 1,624 s on 32 vCPUs (AMD EPYC).", "r²SCAN bands of the undoped cell with carriers in a uniform background in VASP (144 atoms): 2,661 s on 32 vCPUs (AMD EPYC).", "TASK bands of the doped cell in VASP (144 atoms): 3,168 s on 32 vCPUs (AMD EPYC).", "TASK bands of the undoped cell in VASP (144 atoms): 3,917 s on 32 vCPUs (AMD EPYC).", "TASK bands of the undoped cell with carriers in a uniform background in VASP (144 atoms): 2,186 s on 32 vCPUs (Intel Xeon).", "LAK bands of the doped cell in VASP (144 atoms): 1,588 s on 32 vCPUs (Intel Xeon).", "LAK bands of the undoped cell in VASP (144 atoms): 1,735 s on 32 vCPUs (AMD EPYC).", "LAK bands of the undoped cell with carriers in a uniform background in VASP (144 atoms): 2,028 s on 32 vCPUs (AMD EPYC).", "r²SCAN stress of the doped cell in VASP (144 atoms): 5,943 s on 32 vCPUs (AMD EPYC).", "r²SCAN stress of the undoped cell in VASP (144 atoms): 1,878 s on 32 vCPUs (Intel Xeon)."]}